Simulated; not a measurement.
{"reaction": "[Ru(C₂H₄NO₂)(H₂O)₄]²⁺ + e⁻ ⇌ [Ru(C₂H₄NO₂)(H₂O)₄]⁺", "what": "Reduction of Ru(III) with 1 × glycinate, at a net charge of +2, to Ru(II), with no proton", "ligand": {"name": "glycinate", "as_a_neutral_molecule": "C₂H₅NO₂", "SMILES_without_its_movable_protons,_and_with_its_donors_numbered": "[NH2:1]CC([O-:2])=[O:3]"}, "about": "An equilibrium in water at 25 °C and infinite dilution, of the sort that decides what wet etches, cleans and polishes dissolve and keep in solution. A complex here has one central atom, and is given in its lowest form found, with whatever number of bound waters that has. Ions and ligands are crossed to fill series, so many of these species would really precipitate, polymerise or react further, or form too slowly to be seen, and none of that is considered.", "series": ["Reduction of M(III) with 1 × glycinate, at a net charge of +2, to M(II), with no proton", "Reduction of Ru(III) with 1 × L, at a net charge of +2, to Ru(II), with no proton", "Reduction of Ru(III) with n × glycinate, at a net charge of +3 − n, to Ru(II), with no proton", "Reduction of Ru(III) with 1 × glycinate, at a net charge of q, to Ru(II), with no proton"], "method": {"solvent": "There are two models of the water, both inside a continuum. The fuller one gives each solute 12 explicit outer waters, beyond any that are bound to its centre. The other has no outer waters. The continuum has no hydrogen bonds, and hydrates small or highly charged ions too weakly, so without outer waters a reaction that neutralises charge is often too favourable by many powers of ten.", "structures": "The learned potential OrbMol-v2, with a cheap continuum and corrections from DFT, searched the number of bound waters, the donors, the protons' places, the shape and the conformation. The lowest forms were then relaxed in B3LYP-D4 by PySCF, in C-PCM water with SMD's radii, with def2-SVP on H to F, def2-TZVP on heavier atoms (less the main groups' f functions), and diffuse functions on N, chalcogens and halogens. They were ranked by their free energy in ωB97M-V, the main method, less 8 kJ/mol for each bound water, which is our estimate of its gain from outer waters. The lowest was given outer waters, as were any close second and any likely form with one or two more bound waters, which may last only among outer ones. The lowest of those was then taken, by that method and the potential's vibrations, or by DFT's own where those were in doubt. It's used in every method. The model with no outer waters uses the form from which that cluster was begun, which needn't be its own lowest. Except under its clusters, a species is described below as it is with no outer waters.", "outer_waters": "The learned potential searched about 250 arrangements of the outer waters on that form, and B3LYP-D4 relaxed the whole of the likeliest cluster in which the solute keeps its protons and ligands. Its vibrations are from one-sided differences of DFT's forces, less the potential's estimate of their anharmonic error. A solute X has the chemical potential of X(H₂O)₁₂, less that of (H₂O)₁₂ at a twelfth of the liquid's concentration. One minimum so stands for the liquid's many arrangements. Bound waters may come off as it relaxes, which leaves more than 12 outer ones, and those further ones are subtracted at water's own chemical potential. The solute's conformation isn't searched again among the waters, so it may keep an inner hydrogen bond that they would really open. A free ligand, or an ion with only water's ligands, usually has the mean of two or three independent searches. Any CCSD(T) value with outer waters is ωB97M-V's, plus what CCSD(T) changes in the reaction without them, in which each proton is for this counted as H₃O⁺ less H₂O. There is none if a species has another form among the waters.", "free_energies": "All methods share the terms for nuclear motion: a rigid rotor with B3LYP-D4's unscaled harmonic vibrations, from differences of its forces, with Grimme's free-rotor entropy for modes under about 100 cm⁻¹. Small imaginary wavenumbers, which waters' nearly free turns often give, count as real. The terms include the spin's multiplicity and the symmetry number, which for a complex and its clusters is that of its donors on the nearest ideal polyhedron, halved if it's chiral and its ligand isn't. A linear complex has the whole molecule's, if that is larger. Other forms, conformers and orbital degeneracy aren't counted. Solutes are at 1 mol/L, and water is the pure liquid.", "energies": "Final energies are single points by PySCF, in the def2-TZVPD basis with density fitting, in SMD's continuum of water at 25 °C, with SMD18's radii for Br and I and at least 2 Å for each metal. Elements past Kr have def2's scalar-relativistic core potentials, and there is no other relativity, no spin–orbit coupling and no counterpoise correction. The second continuum is C-PCM, with 1.2 times the van der Waals radii (1.32 Å for H, and at least 2.4 Å for metals) and no surface tensions. The values in a vacuum are on the same structures. There most ions with two or more negative charges don't bind their last electrons, which only the basis holds in. Open shells are unrestricted. Several fillings of the centre's open shell were tried where its levels lie close. ", "water": "With outer waters, a water molecule's chemical potential is the step from (H₂O)₁₂ to (H₂O)₁₃, by the means of about 16 searches of each. Without them, it's that of one molecule in the continuum, at 55.34 mol/L.", "protons": "With outer waters, the proton's chemical potential is calculated, as the step from (H₂O)₁₂ to H⁺(H₂O)₁₂. Without them it isn't calculated: its hydration free energy is −1112.5 kJ/mol, which Tissandier and colleagues derived from measurements (as given by Kelly, Cramer and Truhlar, J. Phys. Chem. B 111, 408).", "electrons": "The electron is at the standard hydrogen electrode, with H₂ gas at 1 bar calculated in the same method.", "properties": "Charges, spins and Wiberg's bond orders are of ωB97M-V's orbitals in SMD, in intrinsic atomic orbitals that are built on the free atoms' Hartree–Fock orbitals. The frontier levels are that calculation's too, where the lowest empty one is often a diffuse state, and the dipole is about the centre of mass.", "tests": "Of 464 species that were searched again with twice the starts, 13 came out over 14 kJ/mol lower with outer waters, which is 2.5 powers of ten in a constant, and 13 as much higher. The largest fall was 25 kJ/mol. Of 925 searches of outer waters on ions that had several, 1 ended over 25 kJ/mol above their middle one, or the lower of two. Such a stray is left out, but wouldn't be noticed in a complex with a ligand, which nearly always has only one. In 189 reactions with no outer waters, ωB97M-V/def2-QZVPPD was 2.9 kJ/mol from the main method on average (4.2% of their free energies' mean size). In 189 reactions with no outer waters, ωB97M-V by Psi4 was 0.9 kJ/mol from the main method on average (1.3% of their free energies' mean size).", "runs": "The runs below include those on rival forms, whose warnings needn't apply to the forms that are used."}, "results": [{"model": "with 12 outer waters", "equation": "[Ru(C₂H₄NO₂)(H₂O)₄]²⁺ + e⁻ ⇌ [Ru(C₂H₄NO₂)(H₂O)₄]⁺", "known_error": "Against 76 potentials that were measured, or follow from measured constants, ωB97M-V's values with 12 outer waters were 0.20 V off on average (34% of their mean size), with a mean error of +0.12. The other methods' average misses were: PBE0-D3(BJ) 0.19, r²SCAN-D4 0.31, CCSD(T) 0.08 (on 12). Between like-charged cases that differ only in the ion or the ligand, the 104 changes were off by 35% of their measured mean size, and 96% of the 83 of 0.2 V or more had the right sign. Within one oxidation state, the 46 changes were off by 14% of their measured mean size, and 100% of the 35 of 0.2 V or more had the right sign. The check of ωB97M-V, whose marks were 0.3 V, 50% and 85%, was passed. For the 13 with this case's charges, the mean error was +0.08, with a standard deviation of 0.17. For the 5 with this ion, the mean error was +0.05, with a standard deviation of 0.07. Too few have this ligand to give an error for those.", "scatter": "Independent searches of one solute's outer waters scatter by about 6 kJ/mol, which here is a standard deviation of about 0.08 in the value.", "standard potential against the hydrogen electrode, in V": {"ωB97M-V": 0.21, "PBE0-D3(BJ)": 0.02, "r²SCAN-D4": -0.28}, "agreement": "The 3 methods differ in sign, and span 0.49, or 233% of ωB97M-V's value. They share the structures and the model of the water, whose errors aren't in that spread."}, {"model": "with no outer waters", "equation": "[Ru(C₂H₄NO₂)(H₂O)₄]²⁺ + e⁻ ⇌ [Ru(C₂H₄NO₂)(H₂O)₄]⁺", "known_error": "Against 76 potentials that were measured, or follow from measured constants, ωB97M-V's values with no outer waters were 0.47 V off on average (83% of their mean size), with a mean error of +0.43. The other methods' average misses were: PBE0-D3(BJ) 0.36, r²SCAN-D4 0.27, LC-ωPBE-D3(BJ) 0.44, CCSD(T) 0.29 (on 12). Between like-charged cases that differ only in the ion or the ligand, the 104 changes were off by 29% of their measured mean size, and 99% of the 83 of 0.2 V or more had the right sign. Within one oxidation state, the 46 changes were off by 18% of their measured mean size, and 100% of the 35 of 0.2 V or more had the right sign. The check of ωB97M-V, whose marks were 0.3 V, 50% and 85%, was missed. For the 13 with this case's charges, the mean error was +0.54, with a standard deviation of 0.17. For the 5 with this ion, the mean error was +0.47, with a standard deviation of 0.24. Too few have this ligand to give an error for those.", "standard potential against the hydrogen electrode, in V": {"ωB97M-V": 0.56, "PBE0-D3(BJ)": 0.21, "r²SCAN-D4": -0.07, "LC-ωPBE-D3(BJ)": 0.24}, "agreement": "The 4 methods differ in sign, and span 0.63, or 113% of ωB97M-V's value. They share the structures and the model of the water, whose errors aren't in that spread.", "in_another_continuum": {"ωB97M-V in C-PCM": 0.89}}], "free_energy's_parts_kJ_per_mol, with H₂ as the reductant": {"ωB97M-V energy in a vacuum": 465.1, "ωB97M-V SMD solvation": 620.7, "the protons' cited hydration": -1112.5, "B3LYP-D4 nuclear motion, with spin and symmetry": -27.3, "total with no outer waters": -53.9, "ωB97M-V change to the model with outer waters": 33.9, "total with 12 outer waters": -20.0}, "species": [{"species": "[Ru(C₂H₄NO₂)(H₂O)₄]²⁺", "spin": "doublet", "spins_tried": ["doublet"], "ωB97M-V_⟨S²⟩": 0.752, "coordination_number": 6, "shape": "octahedral", "opposite_each_other": ["H₂O and H₂O", "H₂O and amine N of C₂H₄NO₂", "H₂O and carboxyl O of C₂H₄NO₂"], "bonds_to_the_centre": [{"donor": "carboxyl O of C₂H₄NO₂", "B3LYP-D4_lengths_Å": [1.966], "ωB97M-V_bond_orders": [0.56]}, {"donor": "amine N of C₂H₄NO₂", "B3LYP-D4_lengths_Å": [2.074], "ωB97M-V_bond_orders": [0.48]}, {"donor": "H₂O", "B3LYP-D4_lengths_Å": [2.046, 2.047, 2.082, 2.142], "ωB97M-V_bond_orders": [0.39, 0.38, 0.33, 0.27]}], "ωB97M-V_charges_e": {"Ru": 1.35, "C₂H₄NO₂": -0.25, "H₂O, on average": 0.23}, "ωB97M-V_spin_on_the_centre": 0.91, "most_positive_proton": {"on": "O", "ωB97M-V_charge_e": 0.455, "B3LYP-D4_bond_length_Å": 0.974}, "ωB97M-V_levels_eV": {"highest filled": -9.983, "lowest empty": -1.332}, "ωB97M-V_dipole_D": 19.9, "ωB97M-V_SMD_solvation_energy_kJ_per_mol": -1040.0, "B3LYP-D4_zero_point_energy_kJ_per_mol": 459.1, "symmetry_number": 1, "searched": {"relaxations by the learned potential": 704, "constitutions ranked by DFT": 66, "forms that DFT began to relax": 23}, "other_forms": [{"form": "[Ru(C₂H₅NO₂)(OH)(H₂O)₄]²⁺", "spin": "doublet", "shape": "octahedral", "donors": {"carboxyl O of C₂H₅NO₂": 1, "OH": 1, "H₂O": 4}, "the_ligands'_movable_protons_are_on": {"amine N": 1}, "free_energy_above_it_with_no_outer_waters_kJ_per_mol": {"ωB97M-V": 24.0, "PBE0-D3(BJ)": 25.6, "r²SCAN-D4": 15.2, "LC-ωPBE-D3(BJ)": 31.7}}], "B3LYP-D4_harmonic_wavenumbers_cm⁻¹": "40 69 84 119 139 166 169 173 183 194 217 232 240 270 324 380 394 407 420 432 481 495 501 516 543 596 601 727 756 764 785 806 875 921 960 1050 1176 1186 1292 1330 1365 1414 1594 1597 1603 1615 1650 1708 3089 3154 3463 3522 3701 3704 3713 3721 3777 3777 3790 3792", "B3LYP-D4_atoms_Å": "Ru 0.000 0.000 0.000; N -0.414 2.010 0.303; C -1.598 2.128 1.194; C -1.852 0.839 1.959; O -1.240 -0.236 1.507; O -2.614 0.797 2.915; H 0.393 2.474 0.732; H -0.586 2.508 -0.576; H -2.492 2.316 0.581; H -1.484 2.962 1.899; O 0.314 -2.105 -0.241; O 1.336 0.252 -1.576; O -1.553 -0.146 -1.324; O 1.568 0.085 1.313; H 2.060 0.918 1.431; H -0.225 -2.643 0.364; H -1.810 0.630 -1.854; H 1.454 -0.498 -2.185; H 1.254 1.053 -2.121; H -1.533 -0.912 -1.925; H 2.226 -0.630 1.245; H 1.232 -2.393 -0.095", "its_clusters_with_outer_waters": [{"hydrogen_bonds_given_to_the_outer_waters": 9, "hydrogen_bonds_taken_from_them": 3, "ωB97M-V_charge_on_them_e": 0.61, "B3LYP-D4_bonds_to_the_centre_Å": {"carboxyl O of C₂H₄NO₂": [1.994], "amine N of C₂H₄NO₂": [2.077], "H₂O": [2.03, 2.067, 2.091, 2.167]}, "ωB97M-V_chemical_potential_less_that_with_no_outer_waters_kJ_per_mol": -52.8}], "the_first_cluster's_B3LYP-D4_atoms_Å": "Ru 0.000 0.000 0.000; N 0.312 1.932 0.694; C -0.969 2.433 1.240; C -1.840 1.289 1.734; O -1.538 0.096 1.265; O -2.782 1.471 2.495; H 1.019 1.926 1.435; H 0.673 2.576 -0.024; H -1.528 2.938 0.439; H -0.811 3.155 2.053; O -0.520 -1.989 -0.684; O 1.630 -0.019 -1.309; O -1.150 0.837 -1.499; O 1.188 -0.785 1.447; H 1.924 -0.197 1.804; H -0.665 -2.655 0.046; H -0.570 1.321 -2.156; H 1.865 -0.930 -1.627; H 1.464 0.584 -2.092; H -1.675 0.149 -2.001; H 1.543 -1.706 1.294; H 0.227 -2.363 -1.210; O 0.802 1.856 -2.952; H 1.197 2.629 -2.472; H 0.887 2.011 -3.923; O 1.869 3.594 -1.221; H 2.155 4.533 -1.298; H 2.639 3.080 -0.887; O -1.905 -2.067 2.979; H -1.820 -1.266 2.413; H -1.408 -1.860 3.785; O 3.630 1.690 -0.237; H 4.546 1.580 -0.586; H 3.088 0.989 -0.654; O 1.019 2.298 -5.645; H 0.246 1.993 -6.146; H 1.771 1.842 -6.056; O 6.223 1.482 -1.129; H 6.313 1.535 -2.094; H 6.640 0.638 -0.893; O -2.476 -1.236 -2.483; H -2.273 -1.514 -3.390; H -1.881 -1.767 -1.909; O 1.935 -2.638 -1.683; H 2.166 -3.025 -0.806; H 2.304 -3.218 -2.365; O 1.962 -3.291 0.976; H 1.075 -3.679 1.169; H 2.589 -3.720 1.578; O 2.975 0.937 2.270; H 3.716 0.617 2.806; H 3.367 1.247 1.411; O -0.698 -3.771 1.299; H -1.229 -4.571 1.173; H -1.150 -3.236 2.008; O 2.544 6.268 -1.464; H 2.890 6.658 -0.645; H 3.234 6.441 -2.124"}, {"species": "[Ru(C₂H₄NO₂)(H₂O)₄]⁺", "spin": "singlet", "spins_tried": ["singlet"], "coordination_number": 6, "shape": "octahedral", "opposite_each_other": ["H₂O and H₂O", "H₂O and amine N of C₂H₄NO₂", "H₂O and carboxyl O of C₂H₄NO₂"], "bonds_to_the_centre": [{"donor": "carboxyl O of C₂H₄NO₂", "B3LYP-D4_lengths_Å": [2.077], "ωB97M-V_bond_orders": [0.37]}, {"donor": "amine N of C₂H₄NO₂", "B3LYP-D4_lengths_Å": [2.088], "ωB97M-V_bond_orders": [0.44]}, {"donor": "H₂O", "B3LYP-D4_lengths_Å": [2.144, 2.148, 2.175, 2.192], "ωB97M-V_bond_orders": [0.28, 0.28, 0.25, 0.23]}], "ωB97M-V_charges_e": {"Ru": 0.86, "C₂H₄NO₂": -0.49, "H₂O, on average": 0.16}, "most_positive_proton": {"on": "O", "ωB97M-V_charge_e": 0.434, "B3LYP-D4_bond_length_Å": 0.971}, "ωB97M-V_levels_eV": {"highest filled": -7.854, "lowest empty": 0.475}, "ωB97M-V_dipole_D": 19.16, "ωB97M-V_SMD_solvation_energy_kJ_per_mol": -419.3, "B3LYP-D4_zero_point_energy_kJ_per_mol": 451.0, "symmetry_number": 1, "searched": {"relaxations by the learned potential": 528, "constitutions ranked by DFT": 47, "forms that DFT began to relax": 8}, "other_forms": [{"form": "[Ru(C₂H₄NO₂)(H₂O)₅]⁺", "spin": "singlet", "shape": "octahedral", "donors": {"amine N of C₂H₄NO₂": 1, "H₂O": 5}, "free_energy_above_it_with_no_outer_waters_kJ_per_mol": {"ωB97M-V": 35.7, "PBE0-D3(BJ)": 36.9, "r²SCAN-D4": 36.1, "LC-ωPBE-D3(BJ)": 39.8}}], "B3LYP-D4_harmonic_wavenumbers_cm⁻¹": "86i 69i 59 93 96 116 121 124 141 158 164 174 177 213 291 340 362 366 373 382 475 501 521 539 544 549 590 633 669 674 690 702 756 917 950 1051 1133 1168 1314 1351 1397 1429 1589 1592 1594 1595 1602 1622 3074 3133 3459 3520 3726 3733 3739 3743 3799 3803 3810 3814", "B3LYP-D4_atoms_Å": "Ru 0.000 0.000 0.000; N 1.036 0.349 1.779; C 2.469 0.571 1.466; C 2.667 1.098 0.046; O 1.693 0.920 -0.775; O 3.746 1.631 -0.267; H 0.656 1.182 2.238; H 0.954 -0.403 2.467; H 2.995 -0.395 1.519; H 2.946 1.251 2.186; O -0.955 -0.324 -1.947; O -0.896 1.936 0.215; O -1.731 -0.977 0.885; O 0.938 -1.924 -0.184; H -1.737 2.035 -0.261; H -1.926 -0.286 -1.924; H -2.410 -1.235 0.239; H 0.814 -2.320 -1.063; H -2.201 -0.431 1.536; H -0.325 2.642 -0.133; H 0.588 -2.582 0.439; H -0.695 0.325 -2.621", "its_clusters_with_outer_waters": [{"hydrogen_bonds_given_to_the_outer_waters": 9, "hydrogen_bonds_taken_from_them": 5, "ωB97M-V_charge_on_them_e": 0.31, "B3LYP-D4_bonds_to_the_centre_Å": {"carboxyl O of C₂H₄NO₂": [2.07], "amine N of C₂H₄NO₂": [2.103], "H₂O": [2.144, 2.168, 2.183, 2.209]}, "ωB97M-V_chemical_potential_less_that_with_no_outer_waters_kJ_per_mol": -25.9}], "the_first_cluster's_B3LYP-D4_atoms_Å": "Ru 0.000 0.000 0.000; N 1.292 -0.010 1.659; C 2.677 -0.260 1.185; C 2.868 0.136 -0.274; O 1.802 0.394 -0.939; O 4.007 0.155 -0.781; H 1.253 0.884 2.156; H 1.048 -0.716 2.356; H 2.886 -1.338 1.248; H 3.425 0.257 1.804; O -1.140 0.111 -1.889; O -0.476 2.099 0.255; O -1.896 -0.459 0.979; O 0.459 -2.088 -0.165; H -1.428 2.195 0.037; H -1.293 -0.785 -2.298; H -2.561 0.175 0.634; H 0.876 -2.304 -1.044; H -1.829 -0.286 1.960; H -0.001 2.702 -0.384; H -0.381 -2.599 -0.151; H -0.565 0.596 -2.526; O 0.772 3.644 -1.543; H 0.210 4.368 -1.858; H 0.814 2.998 -2.289; O 3.441 -0.999 -3.363; H 3.670 -0.487 -2.558; H 3.161 -0.339 -4.031; O -0.212 2.441 2.992; H -0.328 2.475 2.016; H -0.599 3.273 3.345; O -3.361 -2.655 -4.829; H -3.508 -3.577 -5.092; H -4.243 -2.327 -4.591; O 1.373 -2.677 -2.611; H 2.028 -2.017 -2.945; H 0.503 -2.467 -3.004; O -1.467 -2.360 -2.844; H -2.174 -2.490 -3.520; H -1.806 -2.744 -2.009; O -3.065 1.512 -0.570; H -2.587 1.048 -1.296; H -3.885 1.863 -0.946; O 0.876 1.473 -3.187; H 1.354 1.297 -4.026; H 1.418 1.041 -2.482; O -1.293 4.751 4.104; H -2.204 4.926 3.821; H -0.807 5.557 3.867; O -1.496 0.121 3.541; H -2.289 0.285 4.073; H -1.061 1.009 3.429; O 2.468 0.779 -5.364; H 2.086 0.320 -6.129; H 3.071 1.439 -5.741; O -2.155 -2.944 -0.168; H -2.533 -3.653 0.373; H -2.267 -2.110 0.346"}], "run_times": ["a search by a learned potential (OrbMol-v2, with a cheap continuum), with single points by B3LYP-D4 in C-PCM water in PySCF, 4 runs (3 to 25 atoms): 18 to 695 s each on 8 vCPUs (AMD EPYC, Intel Xeon).", "relaxation of the likeliest forms by B3LYP-D4 in C-PCM water, in PySCF, 3 runs (25 atoms): 1,078 to 1,825 s each on 16 vCPUs (AMD EPYC).", "a search by a learned potential (OrbMol-v2, with a cheap continuum), with single points and forces by B3LYP-D4 in C-PCM water in PySCF, 4 runs (25 atoms): 576 to 1,166 s each on 8 vCPUs (AMD EPYC).", "relaxation of the likeliest forms by B3LYP-D4 in C-PCM water, in PySCF (3 atoms): 17 s on 4 vCPUs (AMD EPYC).", "vibrations by B3LYP-D4 in C-PCM water, in PySCF, 2 runs (2 to 3 atoms): 5 to 7 s each on 4 vCPUs (AMD EPYC).", "def2-TZVPD single points in PySCF, in four functionals in SMD water, and in ωB97M-V also in C-PCM and a vacuum, 14 runs (2 to 25 atoms): 5 to 1,374 s each on 4 vCPUs (AMD EPYC, Intel Xeon).", "vibrations by B3LYP-D4 in C-PCM water, in PySCF, 4 runs (22 to 25 atoms): 510 to 783 s each on 16 vCPUs (AMD EPYC, Intel Xeon).", "a search of outer waters by a learned potential (OrbMol-v2, with a cheap continuum), 2 runs (58 atoms): 749 to 1,452 s each on 32 vCPUs (AMD EPYC, Intel Xeon).", "relaxation with outer waters by B3LYP-D4 in C-PCM water, in PySCF (58 atoms): 1,407 s on 32 vCPUs (AMD EPYC).", "vibrations with outer waters by B3LYP-D4 in C-PCM water, in PySCF, 7 runs (58 atoms): 1,795 to 2,811 s each on 32 vCPUs (AMD EPYC, Intel Xeon).", "def2-TZVPD single points in PySCF, in three functionals in SMD water, 2 runs (58 atoms): 826 to 1,259 s each on 32 vCPUs (AMD EPYC).", "relaxation of the likeliest forms by B3LYP-D4 in C-PCM water, in PySCF, 2 runs (22 to 25 atoms): 231 to 938 s each on 8 vCPUs (AMD EPYC).", "relaxation with outer waters by B3LYP-D4 in C-PCM water, in PySCF (58 atoms): 1,236 s on 16 vCPUs (AMD EPYC).", "relaxation by B3LYP-D4 in C-PCM water, in PySCF (2 atoms): 17 s on 4 vCPUs (AMD EPYC)."]}